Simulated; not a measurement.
{"material": "amorphous Hf₀.₉Be₀.₁O₁.₉ on monolayer MoSe₂", "family": "amorphous insulators on monolayer channels", "design": {"channel": "MoSe2", "host": "Hf", "guest": "Be", "share": 0.1, "nitrogen": 0}, "what": "one cell of amorphous Hf₀.₉Be₀.₁O₁.₉", "formula": "Be4Hf32O68", "method": "Quenched from the melt with the learned potential PET-MAD, which also gave the vibrations, and relaxed with its cell in r²SCAN (our DFT code). The gap with vibrations is from one snapshot, so its difference from the gap at rest is noisy. A gap is at Γ. It passes over one filled level for every 20 anions, and up to as many empty ones that are spread over fewer than ten atoms. The optical permittivity is from r²SCAN in VASP.", "check_against_measurements": {"summary": "This method failed its check, against 20 barriers for holes by photoemission on MoS₂ and WS₂ of one or more layers. A change of insulator was 1.31 eV off (root mean square), where 0.5 was allowed and predicting no change gives 1.28. The values were 1.0 eV off, and the worst, one each of TiO₂ and ZnO, 2.5 eV. Three changes of channel on silica were 0.95 eV off, against 0.57. Six conduction edges by internal photoemission were from 0.4 eV too low to 1.4 eV too high. These figures are from before hydrogen was tethered to the anions in the melt. The channel's gap, which the barrier for electrons subtracts, is unchecked, as are the density, the permittivity and the bonds.", "properties": {}}, "caveats": ["By our own rule, a cell is partly crystallised if its cations' strongest Bragg peak is over half a perfect crystal's. Glassy ones have 0.15 to 0.4 of it, and some lie between.", "The hybrid's gaps of these glasses can miss those of real films by about 2 eV either way. Silica's is 9.9 eV against a measured 8.9 (Afanas'ev and Stesmans, 2000)."], "quench_ps": 13.8, "partly_crystallised": false, "density_g_cm3": 8.552, "optical_permittivity_zz": 3.995, "gap_ev": {"r2scan": 4.624, "hse06": 5.708, "dielectric_dependent_pbe0": 6.465, "dielectric_dependent_pbe0_with_vibrations": 5.903}, "cations": {"Be": {"anions_around": 4.0, "median_bond_angstrom": 1.639}, "Hf": {"anions_around": 6.375, "median_bond_angstrom": 2.107}}, "largest_force_left_ev_angstrom": 0.032, "structure_from_learned_potential": {"lattice_angstrom": [[10.964, 0.0, 0.0], [0.0, 10.964, 0.0], [0.0, 0.0, 10.964]], "sites_fractional": [["O", 0.0037, 0.0892, 0.7478], ["O", 0.9289, 0.3601, 0.1855], ["O", 0.2258, 0.6842, 0.2688], ["O", 0.5109, 0.575, 0.6992], ["O", 0.0802, 0.359, 0.6745], ["O", 0.1542, 0.667, 0.5114], ["Hf", 0.5356, 0.9736, 0.8672], ["Hf", 0.3033, 0.9737, 0.075], ["Hf", 0.0285, 0.5542, 0.6135], ["O", 0.7063, 0.4852, 0.1821], ["Hf", 0.8196, 0.6617, 0.1502], ["O", 0.7562, 0.0805, 0.3561], ["O", 0.7858, 0.3726, 0.9925], ["Hf", 0.7506, 0.1925, 0.9592], ["Hf", 0.4159, 0.0799, 0.5893], ["O", 0.371, 0.831, 0.1952], ["Hf", 0.2959, 0.6748, 0.0872], ["O", 0.3548, 0.0544, 0.8985], ["O", 0.4703, 0.8882, 0.0105], ["O", 0.5487, 0.0747, 0.4635], ["Hf", 0.9201, 0.2512, 0.6383], ["Hf", 0.2184, 0.5428, 0.3862], ["Hf", 0.6406, 0.9368, 0.3745], ["O", 0.5833, 0.2869, 0.3309], ["O", 0.2021, 0.2145, 0.8012], ["O", 0.5105, 0.9544, 0.6865], ["Hf", 0.0705, 0.7221, 0.8861], ["O", 0.8487, 0.3088, 0.4505], ["O", 0.9136, 0.6718, 0.5483], ["O", 0.2196, 0.8133, 0.9982], ["Be", 0.8461, 0.7185, 0.6742], ["O", 0.8014, 0.8656, 0.4397], ["O", 0.4977, 0.4153, 0.907], ["O", 0.8071, 0.1123, 0.5879], ["Hf", 0.9945, 0.9705, 0.1195], ["O", 0.3764, 0.6323, 0.9078], ["Hf", 0.5602, 0.5945, 0.9126], ["O", 0.8333, 0.2655, 0.8017], ["O", 0.1494, 0.6157, 0.7465], ["Be", 0.784, 0.3674, 0.1373], ["O", 0.8719, 0.6093, 0.3126], ["O", 0.2885, 0.1782, 0.4885], ["O", 0.1246, 0.8528, 0.7605], ["Hf", 0.6648, 0.4862, 0.63], ["Hf", 0.6871, 0.2182, 0.4646], ["Hf", 0.0054, 0.3139, 0.3469], ["Be", 0.2627, 0.8326, 0.2943], ["O", 0.2657, 0.9997, 0.6566], ["O", 0.0667, 0.4505, 0.4526], ["O", 0.4115, 0.2234, 0.7009], ["Hf", 0.3829, 0.2827, 0.9007], ["O", 0.9298, 0.6323, 0.7807], ["Hf", 0.1979, 0.8334, 0.5841], ["Hf", 0.9016, 0.0146, 0.4597], ["O", 0.6275, 0.3148, 0.6049], ["O", 0.6672, 0.6957, 0.0341], ["O", 0.6355, 0.5302, 0.44], ["O", 0.7239, 0.2274, 0.1419], ["O", 0.5652, 0.8062, 0.4752], ["O", 0.6985, 0.523, 0.8149], ["O", 0.849, 0.8558, 0.6982], ["O", 0.4709, 0.6146, 0.1437], ["Hf", 0.3271, 0.5756, 0.734], ["Hf", 0.0565, 0.4457, 0.0729], ["O", 0.2783, 0.4081, 0.7975], ["O", 0.2478, 0.3328, 0.0326], ["O", 0.2835, 0.9052, 0.4251], ["O", 0.3542, 0.7444, 0.6464], ["O", 0.7093, 0.676, 0.6228], ["Hf", 0.864, 0.4572, 0.8534], ["Hf", 0.5499, 0.7907, 0.1456], ["O", 0.5572, 0.1552, 0.9788], ["O", 0.9206, 0.5685, 0.0218], ["O", 0.4737, 0.3364, 0.1428], ["O", 0.8609, 0.4424, 0.6527], ["O", 0.1516, 0.4412, 0.2348], ["O", 0.9836, 0.0506, 0.2923], ["Hf", 0.1629, 0.0537, 0.3827], ["O", 0.1384, 0.036, 0.0039], ["O", 0.5797, 0.9769, 0.2065], ["Hf", 0.2973, 0.309, 0.2038], ["O", 0.9102, 0.8188, 0.1615], ["Hf", 0.5569, 0.1697, 0.1742], ["O", 0.6782, 0.7554, 0.2708], ["O", 0.036, 0.3842, 0.9048], ["O", 0.2942, 0.4712, 0.5658], ["O", 0.0344, 0.1758, 0.4903], ["O", 0.1751, 0.9434, 0.2224], ["Hf", 0.8804, 0.9728, 0.8193], ["Hf", 0.5531, 0.463, 0.2714], ["Hf", 0.5399, 0.766, 0.6506], ["Hf", 0.2554, 0.3041, 0.6237], ["O", 0.576, 0.7829, 0.83], ["Be", 0.1359, 0.343, 0.8165], ["O", 0.1566, 0.2155, 0.2847], ["O", 0.3641, 0.1268, 0.172], ["O", 0.0643, 0.9355, 0.497], ["O", 0.8827, 0.0763, 0.0114], ["O", 0.1493, 0.5945, 0.0156], ["Hf", 0.7624, 0.6814, 0.4336], ["O", 0.7086, 0.0327, 0.8508], ["Hf", 0.1724, 0.0354, 0.818], ["O", 0.3658, 0.4464, 0.3246], ["O", 0.9636, 0.8608, 0.938]]}, "structure_after_r2scan": {"lattice_angstrom": [[11.279, 0.028, -0.06], [0.028, 10.778, -0.222], [-0.06, -0.222, 10.923]], "sites_fractional": [["O", 0.0054, 0.0891, 0.7527], ["O", 0.9266, 0.3653, 0.1972], ["O", 0.2251, 0.6878, 0.2634], ["O", 0.5067, 0.5673, 0.6996], ["O", 0.0701, 0.374, 0.6815], ["O", 0.143, 0.6689, 0.5029], ["Hf", 0.5402, 0.9757, 0.8682], ["Hf", 0.3022, 0.9804, 0.0714], ["Hf", 0.0307, 0.551, 0.6063], ["O", 0.6954, 0.4852, 0.1908], ["Hf", 0.8099, 0.6824, 0.1539], ["O", 0.761, 0.0678, 0.3542], ["O", 0.7967, 0.3737, 0.0026], ["Hf", 0.752, 0.194, 0.965], ["Hf", 0.4177, 0.0787, 0.5846], ["O", 0.3638, 0.8322, 0.1858], ["Hf", 0.2899, 0.6756, 0.0753], ["O", 0.3537, 0.0668, 0.8962], ["O", 0.4702, 0.9051, 0.0141], ["O", 0.5652, 0.0683, 0.4799], ["Hf", 0.927, 0.2456, 0.6486], ["Hf", 0.2132, 0.5435, 0.376], ["Hf", 0.645, 0.9288, 0.3791], ["O", 0.5906, 0.2767, 0.3411], ["O", 0.1928, 0.2184, 0.7871], ["O", 0.5037, 0.9527, 0.6887], ["Hf", 0.0762, 0.7268, 0.8774], ["O", 0.8634, 0.2853, 0.4596], ["O", 0.9026, 0.6564, 0.5512], ["O", 0.2234, 0.8172, 0.9845], ["Be", 0.8452, 0.7069, 0.6816], ["O", 0.8038, 0.8565, 0.4433], ["O", 0.4928, 0.4091, 0.9056], ["O", 0.8267, 0.0972, 0.5875], ["Hf", 0.9987, 0.9808, 0.1155], ["O", 0.3664, 0.632, 0.8947], ["Hf", 0.5448, 0.589, 0.9198], ["O", 0.8346, 0.2599, 0.8071], ["O", 0.153, 0.6242, 0.7341], ["Be", 0.7815, 0.3722, 0.1465], ["O", 0.8629, 0.6204, 0.3096], ["O", 0.3048, 0.1697, 0.4719], ["O", 0.1259, 0.8595, 0.7521], ["Hf", 0.6648, 0.4787, 0.6439], ["Hf", 0.6962, 0.2079, 0.4705], ["Hf", 0.0035, 0.2952, 0.3446], ["Be", 0.2608, 0.833, 0.2872], ["O", 0.2662, 0.006, 0.6508], ["O", 0.0635, 0.4483, 0.4393], ["O", 0.3998, 0.2283, 0.6893], ["Hf", 0.3729, 0.2801, 0.8818], ["O", 0.9362, 0.6256, 0.7844], ["Hf", 0.2009, 0.8342, 0.578], ["Hf", 0.9058, 0.0007, 0.4501], ["O", 0.6359, 0.3011, 0.6146], ["O", 0.6636, 0.7049, 0.0341], ["O", 0.6401, 0.517, 0.4525], ["O", 0.7218, 0.2298, 0.1474], ["O", 0.5804, 0.7957, 0.4839], ["O", 0.6945, 0.519, 0.8299], ["O", 0.8602, 0.8452, 0.7085], ["O", 0.4652, 0.6203, 0.1062], ["Hf", 0.3239, 0.57, 0.7192], ["Hf", 0.0371, 0.4609, 0.0794], ["O", 0.269, 0.412, 0.7934], ["O", 0.2642, 0.319, 0.0228], ["O", 0.2856, 0.9036, 0.4203], ["O", 0.3545, 0.739, 0.6315], ["O", 0.708, 0.6703, 0.6372], ["Hf", 0.8602, 0.4583, 0.8569], ["Hf", 0.5421, 0.7946, 0.141], ["O", 0.5667, 0.1481, 0.982], ["O", 0.9083, 0.5804, 0.0311], ["O", 0.4783, 0.333, 0.1541], ["O", 0.8513, 0.4345, 0.6597], ["O", 0.1606, 0.4498, 0.2152], ["O", 0.99, 0.0822, 0.3016], ["Hf", 0.1727, 0.0597, 0.3839], ["O", 0.1414, 0.045, 0.0022], ["O", 0.5747, 0.9767, 0.218], ["Hf", 0.3013, 0.3118, 0.1957], ["O", 0.8991, 0.8438, 0.1696], ["Hf", 0.5578, 0.1647, 0.1716], ["O", 0.6643, 0.7537, 0.273], ["O", 0.035, 0.3869, 0.9138], ["O", 0.2752, 0.4607, 0.5566], ["O", 0.0789, 0.1956, 0.5159], ["O", 0.1718, 0.9484, 0.2185], ["Hf", 0.8842, 0.9755, 0.8226], ["Hf", 0.5565, 0.4495, 0.2872], ["Hf", 0.5362, 0.7595, 0.6547], ["Hf", 0.2301, 0.2896, 0.6089], ["O", 0.5674, 0.7841, 0.834], ["Be", 0.1343, 0.3547, 0.8177], ["O", 0.1667, 0.2242, 0.2854], ["O", 0.3686, 0.126, 0.1769], ["O", 0.0705, 0.9398, 0.4884], ["O", 0.8881, 0.0854, 0.0149], ["O", 0.1372, 0.6023, 0.0097], ["Hf", 0.7548, 0.6732, 0.4422], ["O", 0.7136, 0.0252, 0.8538], ["Hf", 0.1735, 0.0386, 0.8154], ["O", 0.3694, 0.4612, 0.3205], ["O", 0.9746, 0.8683, 0.9438]]}, "run_times": ["r²SCAN and HSE06 on the channel in our DFT code, 2 runs (3 to 12 atoms): 10 to 58 s each on 16 vCPUs (AMD EPYC).", "melt, quench and vibrations of the glass with PET-MAD, 6 runs (104 atoms): 2,281 to 2,843 s each on 4 vCPUs (AMD EPYC).", "r²SCAN relaxation of the glass in our DFT code, 6 runs (104 atoms): 133 to 531 s each on 16 vCPUs (AMD EPYC).", "levels of the glass in our DFT code, once with HSE06 and twice with dielectric-dependent PBE0, 6 runs (104 atoms): 481 to 760 s each on 16 vCPUs (AMD EPYC).", "melt and quench of the film with PET-MAD, 16 runs (131 atoms): 1,726 to 3,492 s each on 4 vCPUs (AMD EPYC).", "relaxation of the sheet on the film with PET-MAD and D3, 16 runs (167 atoms): 483 to 1,497 s each on 4 vCPUs (AMD EPYC).", "r²SCAN+rVV10 relaxation of the stack in our DFT code, 16 runs (167 atoms): 100 to 223 s each on 16 vCPUs (AMD EPYC, Intel Xeon)."]}